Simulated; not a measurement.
{"material": "amorphous Al₄₉Y₂₉Hf₂₂ oxide", "nominal_atomic_percent": {"Al": 18.77, "Hf": 8.43, "O": 61.69, "Y": 11.11}, "how_its_cells_were_made": "The learned potential PET-MAD-S 1.6 cooled 6 melts of about 100 atoms (starting temperature 4300 to 4400 K) at 94 to 98 K/ps, with its pressure corrected to DFT's, to 45% of their starting temperature, and then to 300 K in a few ps. VASP, in r²SCAN+rVV10 without spin, then relaxed each glass's atoms and volume at 0 K. Springs kept the hot anions from pairing. So fast a quench leaves more disorder than a real glass has, and the composition may really crystallise or unmix.", "cell": "Number 2 of 6. One cell's values scatter about the glass's.", "atoms_in_the_cell": {"Al": 19, "Hf": 9, "O": 63, "Y": 11}, "structure": {"method": "A learned potential's quench, last relaxed in r²SCAN+rVV10 by our DFT code.", "cubic_cell_side_angstrom": 10.916, "positions_angstrom": {"Al": [[1.14, 3.02, 1.33], [4.97, 2.72, 10.61], [1.17, 5.98, 1.9], [1.79, 9.85, 2.99], [6.97, 10.65, 1.73], [3.28, 0.75, 5.48], [3.42, 4.23, 3.19], [0.79, 8.64, 5.32], [5.93, 10.81, 9.69], [4.93, 5.8, 10.62], [3.45, 7.35, 6.47], [3.37, 7.36, 3.56], [8.82, 8.38, 5.72], [8.79, 2.83, 6.14], [6.34, 3.95, 1.87], [10.34, 0.2, 6.42], [5.06, 5.52, 7.61], [0.48, 8.76, 10.78], [4.06, 1.48, 7.99]], "Hf": [[9.58, 6.2, 10.53], [3.95, 1.11, 2.72], [2.47, 3.87, 6.58], [6.6, 7.25, 1.86], [8.83, 2.41, 1.25], [8.89, 5.5, 3.45], [1.52, 9.83, 8.22], [6.38, 6.94, 5.42], [2.65, 0.55, 10.74]], "O": [[6.92, 8.86, 5.23], [7.53, 9.04, 2.15], [1.71, 3.51, 8.41], [10.5, 7.78, 6.23], [6.2, 5.03, 6.38], [5.29, 10.78, 2.19], [8.04, 0.97, 2.29], [10.55, 0.44, 8.17], [7.94, 3.84, 2.53], [5.86, 7.58, 10.85], [7.25, 2.0, 6.11], [9.09, 1.69, 10.26], [2.64, 8.43, 7.6], [5.9, 5.42, 9.14], [9.23, 3.43, 7.75], [8.69, 8.03, 10.22], [3.61, 4.28, 4.9], [2.86, 10.69, 4.11], [10.91, 8.91, 9.1], [1.19, 1.97, 10.85], [10.09, 1.75, 5.61], [4.83, 7.8, 2.53], [9.01, 7.42, 4.18], [4.08, 4.17, 10.35], [4.39, 10.31, 10.28], [4.68, 1.42, 4.58], [3.95, 1.79, 0.73], [10.89, 5.36, 3.06], [10.35, 9.89, 0.7], [6.58, 2.98, 0.37], [2.77, 5.81, 2.74], [8.42, 5.79, 8.94], [4.33, 0.21, 6.82], [5.84, 5.43, 1.16], [7.14, 10.71, 10.91], [6.81, 6.03, 3.64], [0.94, 10.19, 6.25], [2.52, 0.78, 8.68], [4.33, 3.02, 7.19], [2.01, 9.52, 10.43], [2.37, 8.34, 2.36], [0.11, 5.92, 9.12], [8.94, 10.12, 6.14], [1.23, 4.66, 0.71], [2.25, 2.95, 2.75], [3.41, 6.71, 10.59], [0.31, 7.24, 0.83], [4.44, 6.99, 4.97], [0.73, 4.61, 5.96], [5.24, 7.31, 7.29], [9.07, 4.25, 5.09], [2.31, 0.1, 1.76], [2.25, 7.75, 5.04], [9.13, 4.23, 10.9], [10.57, 2.6, 2.2], [8.04, 7.15, 6.77], [3.29, 5.68, 7.4], [6.87, 10.03, 8.39], [4.97, 3.38, 2.82], [0.28, 9.37, 3.75], [2.07, 2.04, 5.69], [5.37, 1.6, 9.24], [8.66, 6.54, 1.62]], "Y": [[9.98, 5.79, 7.14], [7.02, 7.56, 8.83], [9.63, 8.57, 2.31], [7.7, 3.8, 9.32], [5.61, 3.29, 5.22], [0.35, 3.17, 4.35], [3.89, 8.57, 0.62], [9.08, 10.29, 9.79], [2.13, 5.25, 9.64], [6.65, 10.72, 6.25], [10.86, 2.39, 9.02]]}}, "density": {"method": "The volume that VASP's r²SCAN+rVV10 gave after the learned potential's quench.", "known_error": "It was 4% from the measured density (root mean square) in 45 oxide glasses and dense films.", "g_per_cm3": 5.24}, "thermal_conductivity": {"method": "Calculated by the harmonic theory of Allen and Feldman, in r²SCAN+rVV10 without spin, by our plane-wave PAW DFT code. That relaxed the cell's atoms again at its volume, to 0.003 eV/Å, and found its force constants by perturbation theory, at 500 eV and Γ. They were interpolated to 4×4×4 wavevectors, with the long-ranged forces of the Born charges. A mode's diffusivity sums its couplings to the others by the heat flux, and we gave that sum's delta function a Gaussian's standard deviation of 1.2 meV, which is four spacings of the lower half of the modes. The modes have Bose–Einstein statistics, and the structure is frozen at every temperature. Anharmonicity, the long free paths of sound waves, any electrons' heat and a film's interfaces are left out.", "known_error": "It usually reads low, and it failed its check on films. For about 55 bulk oxide glasses at room temperature, it gave a median 0.8 of the measured value, and 0.65 to 1.1 for eight in ten. About a quarter of those were measured as diffusivities, which we multiplied by our own heat capacities. For 19 oxide and nitride films the median was 0.8 too, but that range was 0.5 to 1.6, and it predicted the changes between one laboratory's films no better than assuming none. In–Zn and In–Ga–Zn oxides read 0.45 to 0.75, and no oxide of Hf or Zr could be checked. Other temperatures are nearly unchecked, and the cold values can be much lower still, as Si₃N₄'s was at 100 K.", "at_300_k_w_per_m_k": 0.817, "along_x_y_and_z_at_300_k_w_per_m_k": [0.768, 0.813, 0.869], "by_temperature_w_per_m_k": {"100 K": 0.384, "150 K": 0.544, "200 K": 0.664, "250 K": 0.752, "300 K": 0.817, "400 K": 0.9, "500 K": 0.947, "600 K": 0.976}}, "dielectric_response": {"method": "Perturbation theory in r²SCAN+rVV10 by our DFT code, on a shifted 2×2×2 mesh, with the ions' part from the harmonic modes at Γ. One soft mode can dominate that part in a cell.", "known_error": "These weren't themselves checked against measurements. In 356 oxide cells both constants were a median 2% above those of a method in VASP, whose static constant erred by about 25% against measured oxides. That one was 1.6 to 1.8 times too high for five of nine films with much La or Zr, and only 0.4 to 0.6 of the four highest measured constants, those of Nb₂O₅, SrTa₂O₆, LaLuO₃ and a bismuth borate.", "electronic_dielectric_constant": 3.39, "static_dielectric_constant": 12.3, "mean_born_charges_e": {"Al": 2.78, "Hf": 4.55, "O": -2.14, "Y": 3.71}}, "run_times": ["r²SCAN+rVV10 relaxation, perturbation theory with a field and Allen–Feldman sums in our DFT code (102 atoms): 564 s on 16 vCPUs (AMD EPYC)."]}